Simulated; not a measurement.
{"formula": "NaTl2In3Cl6", "space_group": "C2/m", "property": "effective masses", "method": {"name": "r²SCAN+rVV10 without spin–orbit coupling or phonons, as the bare bands' conductivity masses, averaged over each edge's carriers at 300 K", "program": "The DFT code and BoltzTraP2 26.3.1", "known_error": "In our tests against HSE06 with spin–orbit coupling, r²SCAN's mean masses were 8% off for the electrons of 12 semiconductors and 13% off for the holes of nine, which were mostly too light."}, "notes": ["A carrier's mass is the harmonic mean over directions.", "The distance to the next band is the least at one k-point, among the states within 0.1 eV of the edge.", "Spin–orbit coupling on its heavy atoms can change the masses markedly.", "Coordinates of k are in the reciprocal axes of the conventional cell.", "The remaining notes are on the crystal's structure and ground state.", "Without spin–orbit coupling, the gap in r²SCAN+rVV10 of a halide of Tl or Pb is typically about 10% too narrow."], "structure": {"cell": {"a": 7.983, "b": 11.653, "c": 7.527, "beta": 103.17}, "sites": [["Na", "2a", 0, 0, 0], ["Tl", "4g", 0, 0.3499, 0], ["In", "2d", 0, 0.5, 0.5], ["In", "4h", 0, 0.1911, 0.5], ["Cl", "4i", 0.1919, 0, 0.6978], ["Cl", "8j", 0.2034, 0.1574, 0.2079]], "relaxed_in": "r²SCAN+rVV10", "starting_structure": "a calculated one from the Alexandria database"}, "values": {"electron_mass_mₑ": 0.46, "electron_masses_by_direction_mₑ": {"at 17° from [10−1]": 0.27, "along b": 0.6, "at 13° from [101]": 0.89}, "electron_density_of_states_mass_mₑ": 0.52, "effective_density_of_conduction_states_at_300_K_per_cm3": 9.3e+18, "conduction_bottom_at": "Γ", "distance_to_the_next_conduction_band_eV": 0.9, "hole_mass_mₑ": 0.62, "hole_masses_by_direction_mₑ": {"along b": 0.39, "at 7° from [10−1]": 0.58, "at 10° from [101]": 1.8}, "hole_density_of_states_mass_mₑ": 1.1, "effective_density_of_valence_states_at_300_K_per_cm3": 2.7e+19, "valence_top_at": "zone-boundary point k = (0.5, 0.5, −0.5)", "distance_to_the_next_valence_band_eV": 0.55}, "ground_state": {"method": "r²SCAN+rVV10", "program": "dft", "energy_above_hull_meV_per_atom": 67, "magnetic_order": "none"}, "run_times": {"this_property": ["r²SCAN+rVV10 single point with band energies, 6 runs (12 atoms, 24 k-points): from 11 s (bands at 290 k-points) to 36 s (bands at 192 k-points) on 16 vCPUs (Intel Xeon), summing to 1.9 min.", "BoltzTraP2, band interpolation and Boltzmann transport (12 atoms, 3 bands, 760 irreducible k-points): 26 s on 4 vCPUs (AMD EPYC).", "Together these used 33 vCPU-minutes."]}}